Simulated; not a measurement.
{"formula": "C12H8O2N4", "space_group": "C2/m", "property": "band gap", "method": {"name": "HSE06, without phonons or spin–orbit coupling, but for the values that name the coupling", "program": "dft", "known_error": ""}, "notes": ["Coordinates of k are in the reciprocal axes of the conventional cell."], "values": {"band_gap_eV": 2.0, "gap_type": "indirect", "valence_top_at": "zone-boundary point k = (1, 0, 0)", "conduction_bottom_at": "zone-boundary point k = (0, 0, 0.5)", "least_direct_gap_eV": 2.23, "least_direct_gap_at": "zone-boundary point k = (0, 0, 0.5)", "band_gap_with_spin_orbit_eV": 2.0}, "structure": {"cell": {"a": 7.933, "b": 6.091, "c": 10.119, "beta": 99.57}, "sites": [["C", "4i", 0.0739, 0, 0.2942], ["C", "4i", 0.2115, 0, 0.4025], ["C", "4i", 0.3188, 0, 0.9754], ["C", "4i", 0.3551, 0, 0.3442], ["C", "4i", 0.3969, 0, 0.1046], ["C", "4i", 0.4116, 0, 0.8636], ["H", "4i", 0.062, 0, 0.704], ["H", "4i", 0.1805, 0, 0.9507], ["H", "4i", 0.2071, 0, 0.5085], ["H", "4i", 0.4892, 0, 0.3839], ["O", "4i", 0.334, 0, 0.748], ["N", "4i", 0.1266, 0, 0.177], ["N", "4i", 0.3013, 0, 0.2079]], "relaxed_in": "r²SCAN+rVV10", "starting_structure": "a measured one from the Crystallography Open Database"}, "ground_state": {"method": "r²SCAN+rVV10", "program": "dft", "energy_above_hull_meV_per_atom": 347, "band_gap_eV": 1.3, "magnetic_order": "none"}, "notes_on_the_results": {"notes": ["Spin–orbit coupling doesn't change the gap in r²SCAN on this structure, and so is taken not to change HSE06's.", "The remaining notes are on the crystal's structure and ground state.", "Its volume ends 6% smaller than in the measured structure from which it began. The calculation leaves out thermal and zero-point expansion."]}, "run_times": {"this_property": ["HSE06 single point with band energies (26 atoms, 75 k-points, bands at 7 k-points): 26 s on 16 vCPUs (AMD EPYC).", "r²SCAN single point (26 atoms, 42 k-points): 7 s on 4 vCPUs (AMD EPYC).", "r²SCAN single point (26 atoms, 192 k-points): 8 s on 16 vCPUs (AMD EPYC).", "r²SCAN single point with band energies, 2 runs (26 atoms, 42 k-points): 7 s (bands at 105 k-points) and 8 s (bands at 44 k-points) on 16 vCPUs (AMD EPYC).", "r²SCAN single point with band energies (26 atoms, 42 k-points, bands at 9 k-points): 8 s on 4 vCPUs (AMD EPYC).", "r²SCAN+SOC single point with band energies (26 atoms, 42 k-points, with a search for the band edges over many further k-points): 13 s on 16 vCPUs (AMD EPYC).", "Together these used 18 vCPU-minutes.", "Of these, the runs added for a study of the band edges with spin–orbit coupling (methods run: r²SCAN, r²SCAN+SOC) used 11 vCPU-minutes.", "A calculation may also rest on runs that weren't added for it."]}}